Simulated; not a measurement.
{"series": "Wet etching of SiF₃–OSiH₃, with 3 further water molecules", "what_changes": "the etchant", "about": "These values are gathered from the members' own records, and the series may have further members that aren't given here. A pair of members is compared in the methods that have both. The methods disagree on it if two put it in opposite orders, each by more than any stated margin, and it's otherwise too close to tell if one is within that margin. Signs are counted likewise. A percentage is null where the mean size is within the margin. Agreement between methods doesn't show that they're right.", "quantities": [{"quantity": "the free-energy barrier at 25 °C, in kJ/mol, as the largest rise from the separate reactants, their complex or an intermediate", "methods_and_checks": ["Each cluster is a free molecule, whose name gives the bond that breaks after a dash, or as atoms 1 and 2 of its SMILES, and one step's rate isn't a film's etch rate. The functionals' values are def2-TZVPD single points by PySCF 2.15.1, in SMD water unless another continuum is named, on B3LYP-D4's structures, which a learned potential proposed, and with B3LYP-D4's vibrations. Any CCSD(T) is Psi4 1.11's DLPNO, with MP2's correction to the basis limit and ωB97M-V's solvation. The separate reactants are the cluster alone, and the etchant with its waters, each at 1 mol/L but for water, which is pure. Every method's barrier is along the path whose top is the lowest found by ωB97M-V, though it may start from a minimum beside that path, and every method's highest free energy is on that same path, which needn't be the lowest by the other methods. These calculations missed their check against measurements. ωB97M-V's barriers are 13 kJ/mol (17%) off on average for molecules in water, and order 49 of 53 clearly different pairs rightly, but its differences are about as far off as the measured ones are large. Against films' etch rates it's 27 kJ/mol (30%) off for Si, Ge and their compounds, and 44 (54%) too low for metals' oxides. It orders only 24 of 35 clear pairs of films rightly, and wrongly makes nitride faster than silica in dilute HF, and Ge slower than Si in H₂O₂.", {"for": ["OH⁻", "H₃O⁺ (hydrolysis)", "water, helped by HF", "water, helped by H₂PO₄⁻", "water, helped by H₂SO₄", "water, helped by NH₃", "water, helped by NH₄⁺", "water, helped by ethylenediamine", "OH⁻ with N(CH₃)₄⁺", "water, helped by acetic acid"], "about": "Water's own path also runs in such a bath, so a barrier above water's doesn't mean that this etchant slows the step."}, {"for": ["H₃O⁺ (hydrolysis)"], "about": "H₃O⁺ has to stay beside the bond, and one of its own few waters attacks, so its barrier is probably higher than in a bath. "}, {"for": ["two HF", "HF with H₃O⁺", "F⁻ with NH₄⁺", "HF₂⁻ with NH₄⁺", "HF with HCl", "HF with acetic acid", "HF with H₃PO₄", "H₃PO₄ with H₃O⁺", "H₂SO₄", "water, helped by H₂SO₄", "HCl", "OH⁻ with N(CH₃)₄⁺"], "about": "The etchant's parts start together, and the cost of bringing them together from a dilute bath is left out."}], "members": [{"member": "water", "note": "Associative.", "ωB97M-V": 28.0, "PBE0-D3(BJ)": 31.8, "r²SCAN-D4": 28.0, "LC-ωPBE-D3(BJ)": 32.1, "CCSD(T)": 35.7, "ωB97M-V in C-PCM": 34.5}, {"member": "OH⁻", "note": "Associative.", "ωB97M-V": 66.0, "PBE0-D3(BJ)": 64.2, "r²SCAN-D4": 54.9, "LC-ωPBE-D3(BJ)": 62.5, "CCSD(T)": 78.1, "ωB97M-V in C-PCM": 65.8}, {"member": "H₃O⁺ (hydrolysis)", "note": "Associative.", "PBE0-D3(BJ)": 65.9, "r²SCAN-D4": 60.6, "LC-ωPBE-D3(BJ)": 69.6, "CCSD(T)": 80.5, "ωB97M-V in C-PCM": 93.6}, {"member": "HF", "note": "Associative.", "ωB97M-V": 33.7, "PBE0-D3(BJ)": 37.6, "r²SCAN-D4": 28.6, "LC-ωPBE-D3(BJ)": 37.8, "CCSD(T)": 44.5, "ωB97M-V in C-PCM": 44.2}, {"member": "F⁻", "note": "Associative.", "ωB97M-V": 39.6, "PBE0-D3(BJ)": 36.9, "r²SCAN-D4": 26.5, "LC-ωPBE-D3(BJ)": 34.5, "CCSD(T)": 56.2, "ωB97M-V in C-PCM": 42.7}, {"member": "HF₂⁻", "note": "Associative.", "ωB97M-V": 26.1, "PBE0-D3(BJ)": 32.0, "r²SCAN-D4": 26.3, "LC-ωPBE-D3(BJ)": 34.6, "CCSD(T)": 36.5, "ωB97M-V in C-PCM": 29.4}, {"member": "two HF", "note": "Associative. Its zero leaves out the coming together of HF and HF from a dilute bath, whose free energy is +4 kJ/mol by ωB97M-V at 1 mol/L, from three waters round each.", "ωB97M-V": 28.5, "PBE0-D3(BJ)": 39.5, "r²SCAN-D4": 22.1, "LC-ωPBE-D3(BJ)": 31.7, "CCSD(T)": 42.3, "ωB97M-V in C-PCM": 51.3}, {"member": "H₂F₃⁻", "note": "Associative.", "ωB97M-V": 25.0, "PBE0-D3(BJ)": 34.3, "r²SCAN-D4": 26.8, "LC-ωPBE-D3(BJ)": 33.7, "ωB97M-V in C-PCM": 34.3}, {"member": "HF with H₃O⁺", "note": "Associative. Its zero leaves out the coming together of HF and H₃O⁺ from a dilute bath, whose free energy is +21 kJ/mol by ωB97M-V at 1 mol/L, from three waters round each. Its record lists a doubt.", "ωB97M-V": 42.4, "PBE0-D3(BJ)": 54.6, "r²SCAN-D4": 45.7, "LC-ωPBE-D3(BJ)": 55.2, "CCSD(T)": 46.7, "ωB97M-V in C-PCM": 54.1}, {"member": "F⁻ with NH₄⁺", "note": "Associative. Its zero leaves out the coming together of F⁻ and NH₄⁺ from a dilute bath, whose free energy is −6 kJ/mol by ωB97M-V at 1 mol/L, from three waters round each.", "ωB97M-V": 36.4, "PBE0-D3(BJ)": 35.4, "r²SCAN-D4": 31.1, "LC-ωPBE-D3(BJ)": 39.0, "CCSD(T)": 49.6, "ωB97M-V in C-PCM": 39.0}, {"member": "HF₂⁻ with NH₄⁺", "note": "Associative. Its zero leaves out the coming together of HF₂⁻ and NH₄⁺ from a dilute bath, whose free energy is +11 kJ/mol by ωB97M-V at 1 mol/L, from three waters round each.", "ωB97M-V": 21.1, "PBE0-D3(BJ)": 29.1, "r²SCAN-D4": 21.9, "LC-ωPBE-D3(BJ)": 28.6, "ωB97M-V in C-PCM": 29.3}, {"member": "HF with HCl", "note": "Associative. Its zero leaves out the coming together of Cl⁻, H₃O⁺ and HF from a dilute bath, whose free energy is +45 kJ/mol by ωB97M-V at 1 mol/L, from three waters round each.", "ωB97M-V": 39.9, "PBE0-D3(BJ)": 47.9, "r²SCAN-D4": 40.2, "LC-ωPBE-D3(BJ)": 44.6, "CCSD(T)": 44.2}, {"member": "HF with acetic acid", "note": "Associative. Its zero leaves out the coming together of C₂H₄O₂ and HF from a dilute bath, whose free energy is +5 kJ/mol by ωB97M-V at 1 mol/L, from three waters round each.", "ωB97M-V": 28.0, "PBE0-D3(BJ)": 30.9, "r²SCAN-D4": 23.7, "LC-ωPBE-D3(BJ)": 30.2, "ωB97M-V in C-PCM": 38.7}, {"member": "HF with H₃PO₄", "note": "Associative. Its zero leaves out the coming together of HF and H₃PO₄ from a dilute bath, whose free energy is +3 kJ/mol by ωB97M-V at 1 mol/L, from three waters round each.", "ωB97M-V": 37.3, "PBE0-D3(BJ)": 40.8, "r²SCAN-D4": 37.1, "LC-ωPBE-D3(BJ)": 39.7, "ωB97M-V in C-PCM": 50.6}, {"member": "water, helped by HF", "note": "Associative. Its record lists a doubt.", "ωB97M-V": 43.6, "PBE0-D3(BJ)": 45.7, "r²SCAN-D4": 35.7, "LC-ωPBE-D3(BJ)": 47.6, "CCSD(T)": 56.1, "ωB97M-V in C-PCM": 54.0}, {"member": "H₃PO₄", "note": "Associative.", "ωB97M-V": 49.6, "PBE0-D3(BJ)": 52.0, "r²SCAN-D4": 42.1, "LC-ωPBE-D3(BJ)": 48.5, "ωB97M-V in C-PCM": 56.8}, {"member": "H₂PO₄⁻", "note": "Associative.", "ωB97M-V": 28.5, "PBE0-D3(BJ)": 30.0, "r²SCAN-D4": 29.8, "LC-ωPBE-D3(BJ)": 30.7, "ωB97M-V in C-PCM": 28.5}, {"member": "H₃PO₄ with H₃O⁺", "note": "Associative. Its zero leaves out the coming together of H₃PO₄ and H₃O⁺ from a dilute bath, whose free energy is +10 kJ/mol by ωB97M-V at 1 mol/L, from three waters round each. Its record lists a doubt.", "ωB97M-V": 66.5, "PBE0-D3(BJ)": 61.6, "r²SCAN-D4": 60.2, "LC-ωPBE-D3(BJ)": 67.1, "ωB97M-V in C-PCM": 87.1}, {"member": "water, helped by H₂PO₄⁻", "note": "Associative. Its record lists a doubt.", "ωB97M-V": 47.8, "PBE0-D3(BJ)": 44.6, "r²SCAN-D4": 45.6, "LC-ωPBE-D3(BJ)": 51.6, "ωB97M-V in C-PCM": 48.7}, {"member": "H₂SO₄", "note": "Associative. Its zero leaves out the coming together of HSO₄⁻ and H₃O⁺ from a dilute bath, whose free energy is +21 kJ/mol by ωB97M-V at 1 mol/L, from three waters round each.", "ωB97M-V": 65.6, "PBE0-D3(BJ)": 68.4, "r²SCAN-D4": 62.9, "LC-ωPBE-D3(BJ)": 69.8}, {"member": "water, helped by H₂SO₄", "note": "Associative. Its zero leaves out the coming together of HSO₄⁻ and H₃O⁺ from a dilute bath, whose free energy is +13 kJ/mol by ωB97M-V at 1 mol/L, from three waters round each.", "ωB97M-V": 45.8, "PBE0-D3(BJ)": 50.7, "r²SCAN-D4": 46.5, "LC-ωPBE-D3(BJ)": 49.2, "ωB97M-V in C-PCM": 54.8}, {"member": "HCl", "note": "Associative. Its zero leaves out the coming together of Cl⁻ and H₃O⁺ from a dilute bath, whose free energy is +22 kJ/mol by ωB97M-V at 1 mol/L, from three waters round each.", "ωB97M-V": 75.0, "PBE0-D3(BJ)": 83.8, "r²SCAN-D4": 79.3, "LC-ωPBE-D3(BJ)": 76.5, "CCSD(T)": 84.6, "ωB97M-V in C-PCM": 87.7}, {"member": "NH₃", "note": "Associative. Its record lists a doubt.", "ωB97M-V": 35.2, "PBE0-D3(BJ)": 42.6, "r²SCAN-D4": 36.5, "LC-ωPBE-D3(BJ)": 37.0, "CCSD(T)": 43.8, "ωB97M-V in C-PCM": 37.2}, {"member": "water, helped by NH₃", "note": "Associative.", "ωB97M-V": 59.7, "PBE0-D3(BJ)": 57.6, "r²SCAN-D4": 45.1, "LC-ωPBE-D3(BJ)": 53.2, "CCSD(T)": 74.1, "ωB97M-V in C-PCM": 69.2}, {"member": "water, helped by NH₄⁺", "note": "Associative.", "ωB97M-V": 50.5, "PBE0-D3(BJ)": 50.0, "r²SCAN-D4": 38.9, "LC-ωPBE-D3(BJ)": 56.2, "ωB97M-V in C-PCM": 59.6}, {"member": "water, helped by ethylenediamine", "note": "Associative. Its record lists a doubt.", "ωB97M-V": 39.0, "PBE0-D3(BJ)": 45.8, "r²SCAN-D4": 43.6, "LC-ωPBE-D3(BJ)": 40.4, "ωB97M-V in C-PCM": 43.9}, {"member": "OH⁻ with N(CH₃)₄⁺", "note": "Associative. Its zero leaves out the coming together of C₄H₁₂N⁺ and OH⁻ from a dilute bath, whose free energy is +6 kJ/mol by ωB97M-V at 1 mol/L, from three waters round each.", "ωB97M-V": 71.8, "PBE0-D3(BJ)": 68.9, "r²SCAN-D4": 60.1, "LC-ωPBE-D3(BJ)": 68.0, "ωB97M-V in C-PCM": 71.3}, {"member": "NH₂O⁻", "note": "Associative.", "ωB97M-V": 58.3, "PBE0-D3(BJ)": 55.3, "r²SCAN-D4": 52.9, "LC-ωPBE-D3(BJ)": 59.2, "CCSD(T)": 63.1, "ωB97M-V in C-PCM": 61.1}, {"member": "NH₂OH, by its O", "note": "Associative.", "ωB97M-V": 37.0, "PBE0-D3(BJ)": 38.1, "r²SCAN-D4": 35.8, "LC-ωPBE-D3(BJ)": 38.5, "CCSD(T)": 50.4, "ωB97M-V in C-PCM": 42.0}, {"member": "HO₂⁻, keeping its O–O bond", "note": "Associative. Its record lists a doubt.", "ωB97M-V": 61.5, "PBE0-D3(BJ)": 59.7, "r²SCAN-D4": 47.0, "LC-ωPBE-D3(BJ)": 56.7, "CCSD(T)": 74.0, "ωB97M-V in C-PCM": 66.9}, {"member": "H₂O₂, keeping its O–O bond", "note": "Associative.", "ωB97M-V": 58.2, "PBE0-D3(BJ)": 64.2, "r²SCAN-D4": 50.2, "LC-ωPBE-D3(BJ)": 60.9, "CCSD(T)": 74.8, "ωB97M-V in C-PCM": 65.7}, {"member": "acetic acid", "note": "Associative. Its record lists a doubt.", "ωB97M-V": 50.1, "PBE0-D3(BJ)": 57.9, "r²SCAN-D4": 47.4, "LC-ωPBE-D3(BJ)": 53.9, "ωB97M-V in C-PCM": 57.0}, {"member": "water, helped by acetic acid", "note": "Associative.", "ωB97M-V": 34.4, "PBE0-D3(BJ)": 38.2, "r²SCAN-D4": 29.7, "LC-ωPBE-D3(BJ)": 35.7, "ωB97M-V in C-PCM": 40.3}]}, {"quantity": "the path's highest free energy above the separate reactants at 25 °C, in kJ/mol", "methods_and_checks": ["Each cluster is a free molecule, whose name gives the bond that breaks after a dash, or as atoms 1 and 2 of its SMILES, and one step's rate isn't a film's etch rate. The functionals' values are def2-TZVPD single points by PySCF 2.15.1, in SMD water unless another continuum is named, on B3LYP-D4's structures, which a learned potential proposed, and with B3LYP-D4's vibrations. Any CCSD(T) is Psi4 1.11's DLPNO, with MP2's correction to the basis limit and ωB97M-V's solvation. The separate reactants are the cluster alone, and the etchant with its waters, each at 1 mol/L but for water, which is pure. Every method's barrier is along the path whose top is the lowest found by ωB97M-V, though it may start from a minimum beside that path, and every method's highest free energy is on that same path, which needn't be the lowest by the other methods. These calculations missed their check against measurements. ωB97M-V's barriers are 13 kJ/mol (17%) off on average for molecules in water, and order 49 of 53 clearly different pairs rightly, but its differences are about as far off as the measured ones are large. Against films' etch rates it's 27 kJ/mol (30%) off for Si, Ge and their compounds, and 44 (54%) too low for metals' oxides. It orders only 24 of 35 clear pairs of films rightly, and wrongly makes nitride faster than silica in dilute HF, and Ge slower than Si in H₂O₂.", {"for": ["OH⁻", "H₃O⁺ (hydrolysis)", "water, helped by HF", "water, helped by H₂PO₄⁻", "water, helped by H₂SO₄", "water, helped by NH₃", "water, helped by NH₄⁺", "water, helped by ethylenediamine", "OH⁻ with N(CH₃)₄⁺", "water, helped by acetic acid"], "about": "Water's own path also runs in such a bath, so a barrier above water's doesn't mean that this etchant slows the step."}, {"for": ["H₃O⁺ (hydrolysis)"], "about": "H₃O⁺ has to stay beside the bond, and one of its own few waters attacks, so its barrier is probably higher than in a bath. "}, {"for": ["two HF", "HF with H₃O⁺", "F⁻ with NH₄⁺", "HF₂⁻ with NH₄⁺", "HF with HCl", "HF with acetic acid", "HF with H₃PO₄", "H₃PO₄ with H₃O⁺", "H₂SO₄", "water, helped by H₂SO₄", "HCl", "OH⁻ with N(CH₃)₄⁺"], "about": "The etchant's parts start together, and the cost of bringing them together from a dilute bath is left out."}], "members": [{"member": "water", "ωB97M-V": 28.0, "PBE0-D3(BJ)": 31.8, "r²SCAN-D4": 25.6, "LC-ωPBE-D3(BJ)": 32.1, "CCSD(T)": 35.7, "ωB97M-V in C-PCM": 34.5}, {"member": "OH⁻", "ωB97M-V": 32.9, "PBE0-D3(BJ)": 36.5, "r²SCAN-D4": 30.0, "LC-ωPBE-D3(BJ)": 36.6, "CCSD(T)": 36.2, "ωB97M-V in C-PCM": 40.0}, {"member": "H₃O⁺ (hydrolysis)", "PBE0-D3(BJ)": 65.9, "r²SCAN-D4": 60.6, "LC-ωPBE-D3(BJ)": 69.6, "CCSD(T)": 80.5, "ωB97M-V in C-PCM": 93.6}, {"member": "HF", "ωB97M-V": 33.7, "PBE0-D3(BJ)": 37.6, "r²SCAN-D4": 26.2, "LC-ωPBE-D3(BJ)": 37.8, "CCSD(T)": 44.5, "ωB97M-V in C-PCM": 44.2}, {"member": "F⁻", "ωB97M-V": 27.0, "PBE0-D3(BJ)": 30.9, "r²SCAN-D4": 24.1, "LC-ωPBE-D3(BJ)": 31.2, "CCSD(T)": 30.1, "ωB97M-V in C-PCM": 32.9}, {"member": "HF₂⁻", "ωB97M-V": 26.1, "PBE0-D3(BJ)": 32.0, "r²SCAN-D4": 20.4, "LC-ωPBE-D3(BJ)": 34.6, "CCSD(T)": 36.5, "ωB97M-V in C-PCM": 29.4}, {"member": "two HF", "ωB97M-V": 28.5, "PBE0-D3(BJ)": 39.5, "r²SCAN-D4": 22.1, "LC-ωPBE-D3(BJ)": 31.7, "CCSD(T)": 42.3, "ωB97M-V in C-PCM": 51.3}, {"member": "H₂F₃⁻", "ωB97M-V": 21.8, "PBE0-D3(BJ)": 33.6, "r²SCAN-D4": 20.8, "LC-ωPBE-D3(BJ)": 33.7, "ωB97M-V in C-PCM": 34.3}, {"member": "HF with H₃O⁺", "ωB97M-V": 42.4, "PBE0-D3(BJ)": 54.6, "r²SCAN-D4": 45.7, "LC-ωPBE-D3(BJ)": 55.2, "CCSD(T)": 46.7, "ωB97M-V in C-PCM": 54.1}, {"member": "F⁻ with NH₄⁺", "ωB97M-V": 35.6, "PBE0-D3(BJ)": 35.4, "r²SCAN-D4": 31.1, "LC-ωPBE-D3(BJ)": 39.0, "CCSD(T)": 40.6, "ωB97M-V in C-PCM": 35.9}, {"member": "HF₂⁻ with NH₄⁺", "ωB97M-V": 21.1, "PBE0-D3(BJ)": 29.1, "r²SCAN-D4": 19.2, "LC-ωPBE-D3(BJ)": 28.6, "ωB97M-V in C-PCM": 29.3}, {"member": "HF with HCl", "ωB97M-V": 39.9, "PBE0-D3(BJ)": 47.9, "r²SCAN-D4": 40.2, "LC-ωPBE-D3(BJ)": 44.6, "CCSD(T)": 44.2}, {"member": "HF with acetic acid", "ωB97M-V": 24.9, "PBE0-D3(BJ)": 30.9, "r²SCAN-D4": 21.0, "LC-ωPBE-D3(BJ)": 27.5, "ωB97M-V in C-PCM": 38.7}, {"member": "HF with H₃PO₄", "ωB97M-V": 37.3, "PBE0-D3(BJ)": 40.2, "r²SCAN-D4": 31.3, "LC-ωPBE-D3(BJ)": 38.0, "ωB97M-V in C-PCM": 50.6}, {"member": "water, helped by HF", "ωB97M-V": 43.6, "PBE0-D3(BJ)": 45.7, "r²SCAN-D4": 35.7, "LC-ωPBE-D3(BJ)": 47.6, "CCSD(T)": 56.1, "ωB97M-V in C-PCM": 54.0}, {"member": "H₃PO₄", "ωB97M-V": 49.6, "PBE0-D3(BJ)": 52.0, "r²SCAN-D4": 42.1, "LC-ωPBE-D3(BJ)": 48.5, "ωB97M-V in C-PCM": 56.8}, {"member": "H₂PO₄⁻", "ωB97M-V": 23.3, "PBE0-D3(BJ)": 25.8, "r²SCAN-D4": 21.6, "LC-ωPBE-D3(BJ)": 24.6, "ωB97M-V in C-PCM": 27.4}, {"member": "H₃PO₄ with H₃O⁺", "ωB97M-V": 66.5, "PBE0-D3(BJ)": 61.6, "r²SCAN-D4": 60.2, "LC-ωPBE-D3(BJ)": 67.1, "ωB97M-V in C-PCM": 87.1}, {"member": "water, helped by H₂PO₄⁻", "ωB97M-V": 32.8, "PBE0-D3(BJ)": 32.4, "r²SCAN-D4": 28.9, "LC-ωPBE-D3(BJ)": 34.2, "ωB97M-V in C-PCM": 34.9}, {"member": "H₂SO₄", "ωB97M-V": 65.6, "PBE0-D3(BJ)": 68.4, "r²SCAN-D4": 62.9, "LC-ωPBE-D3(BJ)": 69.8}, {"member": "water, helped by H₂SO₄", "ωB97M-V": 45.8, "PBE0-D3(BJ)": 50.7, "r²SCAN-D4": 46.5, "LC-ωPBE-D3(BJ)": 49.2, "ωB97M-V in C-PCM": 54.8}, {"member": "HCl", "ωB97M-V": 75.0, "PBE0-D3(BJ)": 83.8, "r²SCAN-D4": 79.3, "LC-ωPBE-D3(BJ)": 76.5, "CCSD(T)": 84.6, "ωB97M-V in C-PCM": 87.7}, {"member": "NH₃", "ωB97M-V": 33.9, "PBE0-D3(BJ)": 42.6, "r²SCAN-D4": 35.0, "LC-ωPBE-D3(BJ)": 36.6, "CCSD(T)": 43.8, "ωB97M-V in C-PCM": 37.2}, {"member": "water, helped by NH₃", "ωB97M-V": 28.9, "PBE0-D3(BJ)": 32.2, "r²SCAN-D4": 26.0, "LC-ωPBE-D3(BJ)": 32.4, "CCSD(T)": 47.9, "ωB97M-V in C-PCM": 36.7}, {"member": "water, helped by NH₄⁺", "ωB97M-V": 50.5, "PBE0-D3(BJ)": 50.0, "r²SCAN-D4": 38.9, "LC-ωPBE-D3(BJ)": 56.2, "ωB97M-V in C-PCM": 59.6}, {"member": "water, helped by ethylenediamine", "ωB97M-V": 29.9, "PBE0-D3(BJ)": 31.7, "r²SCAN-D4": 28.3, "LC-ωPBE-D3(BJ)": 30.9, "ωB97M-V in C-PCM": 32.3}, {"member": "OH⁻ with N(CH₃)₄⁺", "ωB97M-V": 30.2, "PBE0-D3(BJ)": 30.6, "r²SCAN-D4": 28.1, "LC-ωPBE-D3(BJ)": 31.3, "ωB97M-V in C-PCM": 37.4}, {"member": "NH₂O⁻", "ωB97M-V": 40.0, "PBE0-D3(BJ)": 42.0, "r²SCAN-D4": 37.7, "LC-ωPBE-D3(BJ)": 45.1, "CCSD(T)": 45.3, "ωB97M-V in C-PCM": 42.6}, {"member": "NH₂OH, by its O", "ωB97M-V": 26.7, "PBE0-D3(BJ)": 29.4, "r²SCAN-D4": 23.5, "LC-ωPBE-D3(BJ)": 29.2, "CCSD(T)": 38.6, "ωB97M-V in C-PCM": 37.2}, {"member": "HO₂⁻, keeping its O–O bond", "ωB97M-V": 29.8, "PBE0-D3(BJ)": 34.1, "r²SCAN-D4": 27.0, "LC-ωPBE-D3(BJ)": 34.1, "CCSD(T)": 33.1, "ωB97M-V in C-PCM": 33.8}, {"member": "H₂O₂, keeping its O–O bond", "ωB97M-V": 58.2, "PBE0-D3(BJ)": 64.2, "r²SCAN-D4": 50.2, "LC-ωPBE-D3(BJ)": 60.9, "CCSD(T)": 74.8, "ωB97M-V in C-PCM": 65.7}, {"member": "acetic acid", "ωB97M-V": 50.1, "PBE0-D3(BJ)": 57.9, "r²SCAN-D4": 47.4, "LC-ωPBE-D3(BJ)": 53.9, "ωB97M-V in C-PCM": 57.0}, {"member": "water, helped by acetic acid", "ωB97M-V": 34.4, "PBE0-D3(BJ)": 38.2, "r²SCAN-D4": 29.7, "LC-ωPBE-D3(BJ)": 35.7, "ωB97M-V in C-PCM": 40.3}]}, {"quantity": "the free energy of the whole reaction with the neutral reagent, between separate molecules with no explicit water at 25 °C, in kJ/mol", "methods_and_checks": ["Each cluster is a free molecule, whose name gives the bond that breaks after a dash, or as atoms 1 and 2 of its SMILES, and one step's rate isn't a film's etch rate. The functionals' values are def2-TZVPD single points by PySCF 2.15.1, in SMD water unless another continuum is named, on B3LYP-D4's structures, which a learned potential proposed, and with B3LYP-D4's vibrations. Any CCSD(T) is Psi4 1.11's DLPNO, with MP2's correction to the basis limit and ωB97M-V's solvation. The separate reactants are the cluster alone, and the etchant with its waters, each at 1 mol/L but for water, which is pure.", "Against eight measured equilibria, ωB97M-V's net reactions are 28 kJ/mol (109%) too favourable for the four in which HF replaces a borate's OH, and 6 (47%) off on average for the rest.", {"for": ["HF"], "about": "Against the NBS tables (Wagman et al., J. Phys. Chem. Ref. Data 11, Suppl. 2, 1982), ωB97M-V in SMD hydrates a lone HF 14 kJ/mol (43%) too weakly, and a water 4 kJ/mol (16%) too strongly, which by itself makes the side with HF too high."}], "members": [{"member": "water", "ωB97M-V": 1.5, "PBE0-D3(BJ)": 1.7, "r²SCAN-D4": 0.1, "LC-ωPBE-D3(BJ)": 3.7, "CCSD(T)": 4.0, "ωB97M-V in C-PCM": 2.2}, {"member": "HF", "ωB97M-V": -10.3, "PBE0-D3(BJ)": -9.0, "r²SCAN-D4": -14.7, "LC-ωPBE-D3(BJ)": -5.9, "CCSD(T)": -10.4, "ωB97M-V in C-PCM": -7.1}, {"member": "H₃PO₄", "ωB97M-V": 25.9, "PBE0-D3(BJ)": 25.7, "r²SCAN-D4": 24.9, "LC-ωPBE-D3(BJ)": 26.6, "CCSD(T)": 26.6, "ωB97M-V in C-PCM": 27.4}, {"member": "H₂SO₄", "ωB97M-V": 51.1, "PBE0-D3(BJ)": 51.5, "r²SCAN-D4": 49.2, "LC-ωPBE-D3(BJ)": 52.9, "CCSD(T)": 52.2, "ωB97M-V in C-PCM": 50.3}, {"member": "HCl", "ωB97M-V": 33.2, "PBE0-D3(BJ)": 29.7, "r²SCAN-D4": 31.8, "LC-ωPBE-D3(BJ)": 34.2, "CCSD(T)": 36.4, "ωB97M-V in C-PCM": 39.3}, {"member": "NH₃", "ωB97M-V": 32.6, "PBE0-D3(BJ)": 31.0, "r²SCAN-D4": 34.7, "LC-ωPBE-D3(BJ)": 30.8, "CCSD(T)": 37.2, "ωB97M-V in C-PCM": 39.7}, {"member": "NH₂OH, by its O", "ωB97M-V": 19.6, "PBE0-D3(BJ)": 21.8, "r²SCAN-D4": 17.4, "LC-ωPBE-D3(BJ)": 24.5, "CCSD(T)": 20.9, "ωB97M-V in C-PCM": 22.7}, {"member": "H₂O₂, keeping its O–O bond", "ωB97M-V": 42.6, "PBE0-D3(BJ)": 44.5, "r²SCAN-D4": 39.1, "LC-ωPBE-D3(BJ)": 48.2, "CCSD(T)": 43.8, "ωB97M-V in C-PCM": 42.5}, {"member": "acetic acid", "ωB97M-V": 41.3, "PBE0-D3(BJ)": 43.6, "r²SCAN-D4": 40.7, "LC-ωPBE-D3(BJ)": 45.5, "CCSD(T)": 42.2, "ωB97M-V in C-PCM": 42.1}], "agreement": {"margin": 4.0, "all methods": {"on_each_member's_sign": {"agree": 8, "disagree": 0, "too_close_to_tell": 1}, "on_each_pair's_order": {"agree": 28, "disagree": 0, "too_close_to_tell": 8}}, "PBE0-D3(BJ) against ωB97M-V": {"on_each_member's_sign": {"agree": 8, "disagree": 0, "too_close_to_tell": 1}, "on_each_pair's_order": {"agree": 32, "disagree": 0, "too_close_to_tell": 4}, "mean_difference": 0.333, "mean_absolute_difference_as_percent_of_the_mean_size": 5.3, "mean_absolute_difference_in_changes_between_members_as_percent_of_their_mean_size": 9.5}, "r²SCAN-D4 against ωB97M-V": {"on_each_member's_sign": {"agree": 8, "disagree": 0, "too_close_to_tell": 1}, "on_each_pair's_order": {"agree": 34, "disagree": 0, "too_close_to_tell": 2}, "mean_difference": -1.59, "mean_absolute_difference_as_percent_of_the_mean_size": 7.2, "mean_absolute_difference_in_changes_between_members_as_percent_of_their_mean_size": 9.0}, "LC-ωPBE-D3(BJ) against ωB97M-V": {"on_each_member's_sign": {"agree": 8, "disagree": 0, "too_close_to_tell": 1}, "on_each_pair's_order": {"agree": 33, "disagree": 0, "too_close_to_tell": 3}, "mean_difference": 2.56, "mean_absolute_difference_as_percent_of_the_mean_size": 10.3, "mean_absolute_difference_in_changes_between_members_as_percent_of_their_mean_size": 12.2}, "CCSD(T) against ωB97M-V": {"on_each_member's_sign": {"agree": 8, "disagree": 0, "too_close_to_tell": 1}, "on_each_pair's_order": {"agree": 34, "disagree": 0, "too_close_to_tell": 2}, "mean_difference": 1.71, "mean_absolute_difference_as_percent_of_the_mean_size": 6.0, "mean_absolute_difference_in_changes_between_members_as_percent_of_their_mean_size": 7.1}, "ωB97M-V in C-PCM against ωB97M-V": {"on_each_member's_sign": {"agree": 8, "disagree": 0, "too_close_to_tell": 1}, "on_each_pair's_order": {"agree": 30, "disagree": 0, "too_close_to_tell": 6}, "mean_difference": 2.4, "mean_absolute_difference_as_percent_of_the_mean_size": 9.1, "mean_absolute_difference_in_changes_between_members_as_percent_of_their_mean_size": 13.7}}}]}